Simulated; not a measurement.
{"formula": "Ba2Mn2PO3F7", "space_group": "P2_1/c", "property": "orbital make-up of the electronic states", "method": {"name": "r²SCAN+U (U = 1.7 eV on Mn), with Löwdin's projections of the states", "program": "our DFT code", "known_error": "In our tests on eleven compounds of Cr to Ni, VASP's U, which acts on other orbitals than our DFT code's, gave the d states 1 to 9 points more of the valence edge, in one made the lowest empty state another band's, and moved the d states' centre up by up to 0.4 eV and the anion's p down by up to 0.6 in the five where those were compared, while another choice of orbitals often changes a share by 10 to 60% of itself."}, "notes": ["Our DFT code projects the states on free atoms' orbitals, made orthogonal by Löwdin's method, and our own script averages over energy, so counts and shares are approximate.", "A shell's centre is the mean energy of the middle 80% of its filled states, over all its element's atoms, and its marks are the means around their 10% and 90% points. Its count includes its share of the bonds, so a formally empty shell has one too.", "What a shell has below the lowest energy that is counted, as in the 2s bands of N, O and F, is left out, so its count can be short.", "Energies are from the valence-band top, and states are counted down to −12 eV, or −17 for Ba 5p. A shell may have gaps between its marks, so its centre is a mean and needn't be a level. Weight in a distant band can pull a mark far out, and the centre too.", "The U lowers the filled states of the shell that it acts on and raises the empty ones, so these figures depend on its size.", "The shares of the highest filled and the lowest empty state are means over any states that are degenerate with them. Those within 0.3 eV can differ, since a flatter band nearby can outweigh that state.", "The empty d shell of Ba is projected on for the shares, and not for the counts.", "The d shell of Ba is wide enough to take in part of the neighbours' states, so its weight in the filled states can be too high.", "These states are calculated without spin–orbit coupling, which would split Ba 5p.", "The remaining notes are on the crystal's structure and ground state.", "In our tests on five chlorides and bromides, the gap in r²SCAN with a U was up to 1.5 eV too narrow. We have tested no fluoride, whose gap may be several eV too narrow.", "r²SCAN+U can choose the wrong magnetic order, or give one to a crystal that really has none."], "caution": "Some of these results are doubtful; see the notes after them.", "values": {"filled_shells": {"Ba 5p": {"electrons_per_atom": 6.0, "centre_eV": -11.17, "lower_mark_eV": -11.3, "upper_mark_eV": -9.9}, "Mn 3d": {"electrons_per_atom": 5.2, "centre_eV": -1.92, "lower_mark_eV": -4.9, "upper_mark_eV": -0.2}, "P 3p": {"electrons_per_atom": 1.1, "centre_eV": -6.55, "lower_mark_eV": -8.4, "upper_mark_eV": -3.7}, "O 2p": {"electrons_per_atom": 5.1, "centre_eV": -4.25, "lower_mark_eV": -7.4, "upper_mark_eV": -2.1}, "F 2p": {"electrons_per_atom": 5.8, "centre_eV": -4.15, "lower_mark_eV": -6.5, "upper_mark_eV": -2.9}}, "shares_within_0.3_eV_of_the_valence_band_top_percent": {"Mn 3d": 65, "F 2p": 24, "O 2p": 7, "Ba 5d": 1, "the rest": 3}, "shares_within_0.3_eV_of_the_conduction_band_bottom_percent": {"F 2p": 2, "Mn 3d": 2, "Ba 5d": 2, "O 2p": 1, "the rest": 92}, "shares_of_the_highest_filled_state_percent": {"Mn 3d": 65, "F 2p": 25, "O 2p": 7, "Ba 5d": 1, "the rest": 3}, "shares_of_the_lowest_empty_state_percent": {"Mn 3d": 2, "F 2p": 1, "Ba 5d": 1, "the rest": 95}}, "structure": {"cell": {"a": 12.29, "b": 7.579, "c": 9.83, "beta": 102.67}, "sites": [["Ba", "4e", 0.0872, 0.1132, 0.3443], ["Ba", "4e", 0.4107, 0.142, 0.1451], ["Mn", "4e", 0.1137, 0.635, 0.5214], ["Mn", "4e", 0.386, 0.6214, 0.0224], ["P", "4e", 0.2505, 0.6153, 0.2767], ["O", "4e", 0.1447, 0.6527, 0.1704], ["O", "4e", 0.2521, 0.6953, 0.4204], ["O", "4e", 0.3573, 0.6463, 0.2299], ["F", "4e", -0.0003, 0.1902, 0.596], ["F", "4e", 0.0273, 0.0602, 0.8822], ["F", "4e", 0.21, 0.038, 0.1592], ["F", "4e", 0.2476, 0.0917, 0.8057], ["F", "4e", 0.2897, 0.1041, 0.4928], ["F", "4e", 0.4773, 0.554, 0.8697], ["F", "4e", 0.5018, 0.1688, 0.9208]], "relaxed_in": "r²SCAN+U (U = 1.7 eV on Mn)", "starting_structure": "a calculated one from the Open Quantum Materials Database"}, "ground_state": {"method": "r²SCAN+U", "program": "our DFT code", "energy_above_hull_meV_per_atom": 0, "magnetic_order": "antiferromagnetic"}, "notes_on_the_results": {"notes": ["The highest energy at which Ba 5p holds most of the states is −10.93 eV, and the next band begins 0.90 eV above that.", "The rest of the states lies in shells that aren't named, such as most elements' outer s, or in no orbital, as between the atoms. At the conduction-band bottom it is so large that the named shells are a poor description. Most metals' empty p shells aren't projected on, so their neighbours' counts and shares take in part of that weight."]}, "run_times": {"this_property": ["Our DFT code, r²SCAN+U single point with density of states, 2 runs (60 atoms, 36 k-points, 240-point k-mesh for the density of states, spin-polarised): 20 to 21 min each on 16 vCPUs (AMD EPYC).", "Of these, the runs added for the analysis of the shells (methods run: r²SCAN+U) used 5.4 vCPU-hours.", "Of these, the runs added for the analysis of the band edges (methods run: r²SCAN+U) used 5.6 vCPU-hours.", "A calculation may also rest on runs that weren't added for it."]}}